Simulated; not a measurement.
{"formula": "Pd6InGa", "space_group": "P4/mmm", "property": "optical response and colour of a metal", "method": {"name": "r²SCAN", "program": "dft", "known_error": "In our tests on 21 metals, its reflectance near 633 nm missed the measured one by 4 percentage points in the median, but by 19 to 28 in copper, TiN and AuAl₂, and in an earlier test by 38 in VN."}, "notes": ["The spectrum is that of independent particles, without local fields or spin–orbit coupling. The free electrons' damping isn't calculated, but taken as 0.1 eV. The transitions between bands are smeared by 0.1 eV, and their lifetimes, which would smooth peaks and dips, are left out.", "A reflectance is a flat surface's at normal incidence, and the colour is that of its mirror reflection in daylight. They and ε are means over polarisations. The film is free-standing and has that mean ε, and the sunlight is AM1.5G. The sphere is far smaller than the wavelength, and a value for a range is a mean over photon energy.", "The lowest plasmon is taken as the first energy at which ε₁ rises through zero with an ε₂ under 2, or under 5 if that zero is sharp."], "structure": {"cell": {"a": 3.964, "c": 7.804}, "sites": [["Pd", "1a", 0, 0, 0], ["Pd", "1b", 0, 0, 0.5], ["Pd", "4i", 0, 0.5, 0.2607], ["In", "1c", 0.5, 0.5, 0], ["Ga", "1d", 0.5, 0.5, 0.5]], "relaxed_in": "r²SCAN", "starting_structure": "a calculated one from the Alexandria database"}, "values": {"unscreened_plasma_energy_of_free_electrons_eV": 4.89, "polarisation_of_plasmon_and_onset": "none, as they are those of the mean ε", "lowest_plasmon_eV": null, "interband_onset_eV": null, "reflectance_percent": {"450 nm": 59, "550 nm": 67, "633 nm": 67, "650 nm": 66}, "permittivity_at_633_nm": {"ε1": -9.0, "ε2": 35}, "interband_ε2": {"0.5 eV": 43, "0.75 eV": 27, "1 eV": 24, "1.25 eV": 24, "1.5 eV": 28, "2 eV": 32, "3 eV": 12, "5 eV": 5.5}, "plasmonic_quality_−ε1/ε2_at_633_nm": 0.26, "colour_CIELAB": {"L*": 85, "a*": -2, "b*": 6, "C*": 6}, "sunlight_absorbed_by_an_opaque_piece_percent": 37, "daylight_through_a_10_nm_film_percent": 17, "width_of_hyperbolic_range_eV": 0.0, "absorption_of_a_small_sphere_in_water_um2_per_um3": {"400 to 700 nm": 15, "700 to 1350 nm": 4.5}, "mean_interband_ε2_from_800_to_2500_nm": 28}, "ground_state": {"method": "r²SCAN", "program": "dft", "energy_above_hull_meV_per_atom": 48, "magnetic_order": "none"}, "notes_on_the_results": {"notes": ["The free electrons' plasma energy is 4.89 eV (4.9 across c and 4.8 along c). The mean ε₁ first rises through zero at 1.19 eV, but with an ε₂ of 27 that is too damped to count as a plasmon. The mean ε has no plasmon up to 24 eV.", "Up to 8 eV, the mean ε₂ of the transitions between bands has a local peak of 37 at 1.8 eV. It is already over 1 at 0.3 eV, the lowest energy that is looked at, so no onset is given.", "Between 0.5 and 5 eV, a small sphere of it in water absorbs with its most prominent peak at 4.16 eV, where its cross-section for each volume is 66 μm² per μm³ and ε is −1.9 + 6.3i for the polarisation that absorbs most. By 5 eV that cross-section has risen further, to 91. The sphere's plasmon needs ε₁ near −3.5 and a small ε₂.", "From 1.05 eV to 1.27 eV, ε₁ is negative for one polarisation and positive for another, and that is the widest of several such stretches. But to count as hyperbolic it has to be larger in size than ε₂ in both, and no such range is 0.05 eV wide. Within that stretch it comes nearest at 1.22 eV, where ε is 2.1 + 27i across c and −2.2 + 26i along c."]}, "run_times": {"this_property": ["r²SCAN single point with independent-particle optics (8 atoms, 486 k-points, 136 bands, k·p interpolation between the k-points): 1.9 min on 4 vCPUs (AMD EPYC)."]}}